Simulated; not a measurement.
{"formula": "MgPdCm2O6", "space_group": "P2_1/c", "property": "relaxed structure and formation energy", "method": {"name": "r²SCAN", "program": "dft", "known_error": "On compounds of Pa to Cm in our tests, with or without rVV10, it missed over 50 measured formation enthalpies by 0.07 to 0.08 eV per atom and 147 volumes by 2.2% on average."}, "notes": ["DFT took every step of the relaxation. No distortion of lower symmetry was looked for, except any that an order of spins or orbitals brings, so the crystal may be unstable against one.", "The values with spin–orbit coupling rest on a further run, with no atom moved and the spins started along c. All the others leave it out. With Pa to Cm we haven't tested the coupling's effect on the formation energy against measurement, and it can differ much between functionals and between programs.", "The hull is built from a list of measured and predicted phases of these elements, in the same method. Most of those were relaxed by a learned potential and then loosely by DFT, which in a few left the potential's cell as it was.", "In our tests the cohesive energies of 22 transition metals missed by 0.4 eV per atom on average, and a compound carries its elements' errors in proportion.", "In our tests the cohesive energies of Th to Cm missed by up to 1 eV per atom.", "The density takes Cm's mass number as 247.", "A label such as O1 counts that element's sites, in the structure's order.", "Our list of phases has no other structure of this formula, so none was compared.", "Nearly all the compounds of Cm from which the hull is built are copies of like elements' compounds, so a missing competing phase is likelier than usual.", "Curium has no stable isotope, so this crystal is radioactive.", "The gap in r²SCAN is typically 20 to 30% too narrow, by our tests.", "With spin–orbit coupling a gap in r²SCAN is usually too narrow, so it needn't be nearer the real one than the gap without.", "r²SCAN can choose the wrong magnetic order, or give one to a crystal that really has none."], "values": {"formation_energy_eV_per_atom": -2.579, "energy_above_hull_meV_per_atom": 0, "cohesive_energy_eV_per_atom": 5.62, "band_gap_eV": 1.81, "gap_is_direct": false, "least_direct_gap_eV": 1.83, "density_g_per_cm3": 9.99, "volume_Å3_per_atom": 11.98, "magnetic_order": "antiferromagnetic", "kind_of_order_is_decided_in_this_method": true, "net_moment_μB_per_formula_unit": 0.0, "formation_energy_with_spin_orbit_eV_per_atom": -2.566, "band_gap_with_spin_orbit_eV": 1.34, "dimensions_of_bonding": 3, "is_polar": false, "nearest_neighbours_Å": {"Pd–O": 2.0, "Mg–O": 2.05, "Cm–O": 2.32}, "neighbours": {"Mg": "6 O (2 at 2.05 and 4 at 2.07 Å) [MgO₆ octahedron]", "Pd": "6 O (2 at 2.00, 2 at 2.01 and 2 at 2.02 Å) [PdO₆ octahedron]", "Cm": "8 O at 2.32 to 2.74 Å [1 more O at 3.21 Å]", "O1": "1 Pd at 2.00 Å, 1 Mg at 2.05 Å and 2 Cm at 2.32 and 2.40 Å", "O2": "1 Pd at 2.01 Å, 1 Mg at 2.07 Å and 3 Cm (1 at 2.36, 1 at 2.57 and 1 at 2.73 Å)", "O3": "1 Pd at 2.02 Å, 1 Mg at 2.07 Å and 3 Cm (1 at 2.37, 1 at 2.56 and 1 at 2.74 Å)"}, "shortest_distances_of_other_pairs_Å": {"Mg–Cm": 3.16, "Pd–Cm": 3.16, "Cm–Cm": 3.81, "Mg–Pd": 3.89}}, "structure": {"cell": {"a": 5.43, "b": 5.673, "c": 9.475, "beta": 124.82}, "sites": [["Mg", "2a", 0, 0, 0], ["Pd", "2d", 0.5, 0, 0.5], ["Cm", "4e", 0.2654, 0.0614, 0.7494], ["O", "4e", 0.1537, 0.0306, 0.253], ["O", "4e", 0.2527, 0.6988, 0.0507], ["O", "4e", 0.3583, 0.2055, 0.0526]], "relaxed_in": "r²SCAN", "before_relaxation": {"source": "a guess, made by putting other elements into another crystal's structure, with its cell estimated from like compounds, by learned potentials and a fit to DFT's volumes", "space_group": "P2_1/c", "cell": {"a": 5.464, "b": 5.56, "c": 9.499, "beta": 124.92}, "sites": [["Mg", "2a", 0, 0, 0], ["Pd", "2d", 0.5, 0, 0.5], ["Cm", "4e", 0.2678, 0.0672, 0.7493], ["O", "4e", 0.1455, 0.0366, 0.2523], ["O", "4e", 0.2513, 0.697, 0.0539], ["O", "4e", 0.3642, 0.2022, 0.0559]]}}, "notes_on_the_results": {"notes": ["Through its 6 O, Mg shares faces with 2 Cm, edges with 4 Cm, and corners with 6 Pd and 2 Cm. Through its 6 O, Pd shares faces with 2 Cm, edges with 4 Cm, and corners with 6 Mg and 2 Cm. Through its 8 O, Cm shares faces with 1 Mg and 1 Pd, edges with 2 Mg, 2 Pd and 4 Cm, and corners with 1 Mg, 1 Pd and 6 Cm.", "The formation energy is relative to hcp Mg, fcc Pd (ferromagnetic in r²SCAN, unlike the real metal; the moments lower that metal by about 10 meV per Pd atom), antiferromagnetic distorted double hcp Cm and O₂ molecules.", "The relaxed crystal is itself among the listed phases, one built by analogy with a form of Sm₂MgPdO₆.", "The band gap is indirect, from a point near k = (0.49, 0.5, −0.82) to the zone-boundary point k = (0.5, 0.5, −0.5). At their nearest, the two edges' k-points lie 0.27 Å⁻¹ apart. The least direct gap lies at a point near k = (0.5, 0.5, −0.35). Here k is in the reciprocal axes of the conventional cell.", "The lowest mixture of other formulas isn't listed, since one of its compounds is held out so that predictions can be checked on it. It counts in the hull as any other does."]}, "run_times": {"relaxation_and_ground_state": ["r²SCAN single point, 7 runs (20 atoms, spin-polarised): from 75 s to 1.8 min (both of those: 36 k-points, light settings) on 4 vCPUs (Intel Xeon), summing to 9.9 min.", "r²SCAN single point, 12 runs (spin-polarised): from 15 s (40 atoms, 24 k-points, light settings) to 1.8 min (20 atoms, 168 k-points) on 16 vCPUs (Intel Xeon), summing to 7.3 min.", "r²SCAN relaxation (20 atoms, 36 k-points, spin-polarised, 7 steps): 34 s on 16 vCPUs (AMD EPYC).", "r²SCAN single point with band energies, 4 runs (20 atoms, spin-polarised): from 30 s (24 k-points, bands at 15 k-points) to 3.1 min (168 k-points, bands at 93 k-points) on 16 vCPUs (Intel Xeon), summing to 8.4 min.", "r²SCAN+SOC single point with band energies, 2 runs (20 atoms, 24 k-points): 3.1 min (bands at 15 k-points) and 13 min (with a search for the band edges over many further k-points) on 16 vCPUs.", "Together these used 9.2 vCPU-hours."]}}